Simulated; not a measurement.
{"material": "amorphous Hf₇₇Si₉Zr₉Ta₅ oxide", "family": "amorphous high-κ oxides", "design": {"base": "Hf", "second": "Ta", "second_percent": 5, "third": "Si", "third_percent": 9, "fourth": "Zr", "fourth_percent": 9, "nitrogen": 0}, "nominal_atomic_percent": {"Hf": 25.45, "O": 66.94, "Si": 2.98, "Ta": 1.65, "Zr": 2.98}, "method": "One cell of this glass, which learned potentials quenched from the melt and DFT then relaxed. One cell's values scatter about the glass's. Springs kept the hot anions from pairing. So fast a quench leaves more disorder than a real glass has, and the composition may really crystallise or unmix. VASP then calculated the cells in r²SCAN+rVV10 at one k-point, without spin. A learned potential proposes how the ions follow a strain or a field, and directions in which it slides are pinned. That can leave one cell's modulus a fifth too high. The moduli are Voigt's averages, an upper bound. Neighbours are counted within 1.32 times the cation's usual distance to its three nearest anions, and their means are over the cations. The mean bond length averages each kind of bond's median. The formation energy is from the elements' crystals and molecules, with no correction. The electrons' responses are plain r²SCAN's. The spectrum is of independent electrons on a finer mesh, with the empty bands raised by HSE06's shift. Tauc's line is fitted where α is 30,000 to 200,000 per cm, and no gap is given where it ends well below the cells' lowest transitions. The index is at 633 nm, from ε∞ in a finite field, with that spectrum's dispersion.", "check_against_measurements": {"summary": "Against measurements on dense films and bulk glasses of oxides and oxynitrides, this method's mean error, and its root-mean-square error in a change, were: density 1% low and 5% (45 cases); Young's modulus 18% low and 21% (29 cases); index 1% high and 3% (34 cases); dielectric constant κ 3% low and 37% (76 cases); Tauc gap 13% low and 23% (31 cases, and 1 with no value). Over amorphous materials of all sorts, they were 1% high and 2% for 50 bond lengths, and 1% high and 13% for 53 coordination numbers. No formation energy or thermal conductivity was compared.", "properties": {"density": {"bar": "met", "least_change_taken_as_resolved": "12%"}, "Young's modulus": {"bar": "missed, with an error in a change of 21% (23% among films), against a bar of 11% and 64% for predicting no change", "least_change_taken_as_resolved": "26%"}, "refractive index": {"bar": "missed, with an error in a change of 4.1% among films, against a bar of 3.5% and 19% for predicting no change", "least_change_taken_as_resolved": "7%"}, "dielectric constant κ": {"bar": "missed, with an error in a change of 37% (45% among films), against a bar of 15% and 90% for predicting no change", "least_change_taken_as_resolved": "57%"}, "Tauc gap": {"bar": "missed, with an error in a change of 23%, against a bar of 9% and 39% for predicting no change", "least_change_taken_as_resolved": "26%"}, "mean bond length": {"bar": "missed, with an error in a change of 2.7% among films, against a bar of 2% and 22% for predicting no change", "least_change_taken_as_resolved": "4%"}, "mean coordination number": {"bar": "missed, with an error in a change of 13% (15% among films), against a bar of 10% and 69% for predicting no change", "least_change_taken_as_resolved": "17%"}}}, "atoms_in_the_cell": {"Hf": 26, "O": 69, "Si": 3, "Ta": 2, "Zr": 3}, "density_g_per_cm3": 8.789, "youngs_modulus_gpa": 158.442, "mean_coordination": 6.412, "mean_bond_length_angstrom": 2.085, "formation_energy_ev_per_atom": -3.613, "static_dielectric_constant": 18.52, "refractive_index": 2.1, "tauc_gap_ev": 5.204, "bulk_modulus_gpa": 148.027, "shear_modulus_gpa": 59.943, "electronic_dielectric_constant": 4.28, "hse06_gap_between_levels_at_gamma_ev": 5.124, "failures": [], "structure_from_the_learned_potential": {"cubic_cell_side_angstrom": 10.694, "positions_angstrom": {"Hf": [[7.696, 3.297, 7.944], [8.426, 1.207, 10.229], [9.772, 8.764, 9.272], [5.152, 5.025, 7.351], [7.769, 9.381, 4.348], [5.653, 1.526, 2.612], [1.942, 5.643, 5.915], [9.009, 1.506, 3.037], [10.572, 3.634, 0.258], [1.423, 0.439, 10.388], [7.006, 4.257, 4.267], [4.287, 2.324, 5.881], [6.932, 7.004, 9.194], [6.772, 10.355, 7.43], [2.214, 3.404, 8.286], [0.577, 8.725, 5.433], [10.121, 0.52, 6.962], [1.794, 0.602, 3.58], [2.58, 7.303, 2.987], [7.257, 4.156, 0.871], [7.384, 7.291, 1.728], [10.405, 5.634, 2.945], [3.763, 0.07, 8.236], [2.838, 7.678, 8.324], [10.356, 8.72, 1.868], [5.26, 7.641, 5.665]], "O": [[5.301, 4.607, 0.36], [4.761, 6.424, 9.075], [5.519, 10.383, 9.348], [8.5, 3.27, 9.998], [10.39, 9.287, 7.353], [1.771, 0.708, 1.596], [4.311, 3.491, 8.673], [3.05, 5.494, 4.17], [5.767, 5.417, 5.336], [2.807, 2.275, 4.333], [3.993, 2.725, 1.877], [8.743, 2.855, 4.623], [9.081, 7.349, 2.786], [9.279, 4.613, 1.551], [4.296, 8.904, 7.458], [0.98, 3.659, 6.673], [8.395, 0.039, 6.119], [7.435, 1.331, 8.442], [0.859, 0.074, 5.577], [10.556, 4.84, 9.396], [8.296, 4.624, 6.547], [9.89, 0.304, 9.125], [6.764, 4.876, 8.701], [0.175, 1.68, 3.61], [3.446, 4.057, 6.467], [7.168, 0.554, 3.539], [1.79, 7.734, 6.573], [2.747, 7.259, 10.316], [5.432, 2.808, 4.209], [3.84, 6.514, 6.665], [0.612, 7.467, 8.979], [7.514, 6.039, 0.154], [4.248, 0.112, 3.514], [9.519, 2.517, 7.14], [1.312, 9.229, 3.452], [3.421, 5.768, 1.849], [2.646, 4.195, 10.33], [2.198, 9.732, 8.928], [9.001, 5.377, 4.483], [6.569, 6.916, 7.189], [7.344, 2.908, 2.534], [6.277, 8.766, 2.779], [3.328, 1.164, 9.961], [9.656, 1.8, 1.071], [6.144, 8.214, 0.116], [5.181, 10.481, 1.334], [10.504, 5.858, 6.677], [7.709, 8.953, 8.592], [7.13, 7.419, 4.725], [9.329, 8.316, 5.29], [4.119, 8.261, 4.126], [0.824, 7.032, 1.872], [3.566, 8.612, 1.815], [1.882, 5.588, 8.082], [6.331, 2.159, 0.42], [9.03, 6.797, 8.392], [2.75, 1.619, 7.314], [1.055, 4.19, 1.855], [0.963, 6.891, 4.405], [0.306, 9.512, 0.164], [6.082, 3.218, 6.7], [0.657, 4.387, 4.37], [6.246, 9.461, 5.705], [6.843, 5.449, 2.584], [8.923, 8.162, 0.439], [5.132, 0.775, 6.865], [9.34, 10.104, 3.031], [0.914, 2.311, 9.668], [7.55, 10.417, 0.411]], "Si": [[4.654, 9.366, 2.747], [0.048, 6.071, 8.368], [6.059, 9.853, 0.1]], "Ta": [[9.983, 3.9, 5.734], [3.68, 5.728, 10.674]], "Zr": [[4.476, 2.725, 10.562], [8.413, 6.694, 6.155], [2.676, 3.889, 3.02]]}}, "structure_relaxed_by_dft": {"cubic_cell_side_angstrom": 10.689, "positions_angstrom": {"Hf": [[7.663, 3.315, 8.038], [8.62, 1.325, 10.163], [9.771, 8.773, 9.314], [5.145, 5.043, 7.43], [7.789, 9.385, 4.39], [5.521, 1.427, 2.879], [2.043, 5.627, 5.965], [8.943, 1.49, 2.961], [0.03, 3.721, 0.204], [1.388, 0.433, 10.428], [7.055, 4.216, 4.004], [4.235, 2.321, 5.945], [6.8, 7.182, 9.206], [6.826, 10.457, 7.408], [2.107, 3.452, 8.397], [0.533, 8.536, 5.482], [10.162, 0.405, 6.965], [1.687, 0.528, 3.644], [2.556, 7.11, 2.835], [7.288, 4.239, 0.625], [7.335, 7.385, 1.72], [10.345, 5.576, 2.959], [3.732, 0.09, 8.251], [2.789, 7.646, 8.457], [10.339, 8.687, 1.914], [5.182, 7.876, 5.847]], "O": [[5.23, 4.513, 0.419], [4.761, 6.494, 9.07], [5.578, 10.585, 9.252], [8.776, 3.381, 9.903], [10.348, 9.139, 7.342], [1.745, 0.745, 1.657], [4.113, 3.796, 9.01], [3.062, 5.385, 4.124], [6.365, 5.17, 5.587], [2.84, 2.151, 4.328], [4.1, 2.687, 1.907], [8.661, 2.925, 4.463], [9.026, 7.324, 2.785], [9.264, 4.671, 1.446], [4.281, 8.886, 7.517], [1.024, 3.818, 6.728], [8.474, 10.626, 6.023], [7.826, 1.265, 8.254], [0.937, 10.584, 5.637], [0.003, 4.816, 9.173], [8.578, 4.621, 6.861], [10.042, 0.204, 9.135], [6.776, 4.948, 8.767], [0.057, 1.563, 3.752], [3.508, 4.053, 6.497], [7.169, 0.596, 3.633], [1.891, 7.694, 6.613], [2.776, 7.126, 10.426], [5.466, 2.852, 4.335], [3.962, 6.443, 6.465], [0.569, 7.388, 8.995], [7.363, 6.188, 0.132], [4.216, 10.638, 3.525], [9.647, 2.377, 6.915], [1.179, 9.171, 3.428], [3.288, 5.549, 1.72], [2.165, 4.113, 10.472], [2.206, 9.692, 9.01], [8.913, 5.335, 4.498], [6.474, 7.019, 7.208], [7.163, 2.794, 2.225], [6.195, 8.909, 2.735], [3.25, 1.225, 9.919], [9.769, 1.848, 1.075], [6.113, 8.491, 0.114], [5.265, 0.462, 1.028], [10.572, 6.011, 6.669], [7.693, 9.039, 8.584], [6.923, 7.495, 4.691], [9.245, 8.163, 5.277], [4.032, 8.092, 4.183], [0.761, 6.936, 1.857], [3.605, 8.562, 1.839], [2.354, 5.578, 8.214], [6.631, 2.446, 10.253], [8.896, 6.832, 8.435], [2.746, 1.676, 7.376], [0.948, 4.119, 2.008], [1.044, 6.82, 4.378], [0.341, 9.448, 0.225], [5.919, 3.104, 7.08], [0.614, 4.364, 4.397], [6.221, 9.616, 5.678], [6.844, 5.498, 2.469], [8.866, 8.202, 0.446], [5.068, 0.725, 6.838], [9.241, 10.077, 2.97], [0.782, 2.237, 9.612], [7.645, 10.608, 0.383]], "Si": [[4.569, 9.127, 2.985], [10.424, 6.15, 8.331], [6.122, 10.136, 0.059]], "Ta": [[10.002, 3.869, 5.754], [3.566, 5.448, 10.46]], "Zr": [[4.674, 2.497, 10.637], [8.18, 6.559, 6.052], [2.676, 3.808, 2.973]]}}, "run_times": ["melt and quench on the learned potential PET-MAD-S 1.6 (with VASP's single points, to correct its pressure), 6 runs (99 to 103 atoms): 5,738 to 6,474 s each on 4 vCPUs (AMD EPYC).", "r²SCAN+rVV10 relaxation in VASP, 6 runs (99 to 103 atoms): 291 to 998 s each on 16 vCPUs (AMD EPYC, Intel Xeon).", "r²SCAN response to a field in VASP, 4 runs (100 to 103 atoms): 879 to 1,998 s each on 16 vCPUs (AMD EPYC, Intel Xeon).", "r²SCAN+rVV10 force constants in VASP, 4 runs (100 to 103 atoms): 489 to 805 s each on 16 vCPUs (AMD EPYC, Intel Xeon).", "r²SCAN+rVV10 elastic constants in VASP, 6 runs (99 to 103 atoms): 813 to 1,565 s each on 16 vCPUs (AMD EPYC, Intel Xeon).", "HSE06 levels in VASP, 4 runs (100 to 103 atoms): 143 to 274 s each on 16 vCPUs (AMD EPYC).", "r²SCAN optical spectrum in VASP, 4 runs (100 to 103 atoms): 564 to 586 s each on 16 vCPUs (AMD EPYC, Intel Xeon)."]}